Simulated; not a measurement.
{"material": "Ru(0001) on MoB(112) (α-MoB structure)", "family": "metal films on borides", "design": {"metal": "Ru(0001)", "substrate": "MoB(112)"}, "interface": "Ru(0001) on MoB(112) (α-MoB structure)", "metal_structure": "hcp", "model": "A clean film on a clean face, at 0 K. It is strained to a common cell with at least six of its atoms to a layer, and never to a smaller one or a multiple of that, even where the two lattices match, so it usually meets the face at many different sites. The work of adhesion is the work to part them, or twice the metal's surface energy if that is less. The contact angle follows from it by the Young–Dupré equation.", "method": "r²SCAN+rVV10 with PAW at 450 eV, in the DFT code. The learned potential PET-MAD searched for the face's reconstruction and the film's placing, and DFT relaxed the lowest that it found, with the ceramic's lower half held and the film's outer layers rigid. There is no dipole correction. Each material's crystal and surface energy, and an insulator's band edges, were calculated once beforehand, and aren't among this design's timed runs.", "check_against_measurements": {"summary": "The work of adhesion was compared with published wetting, mostly read at second hand (Samsonov 1973, Passerone 2006 and 2007, and others). Nearly all is of liquid drops, whose works were divided by 0.78, the median ratio of the liquids' measured tensions to the calculated surface energies. On 18 pairs, changes were 1.21 J/m² off, against 1.36 for predicting none. All 18 were calculated to wet fully, though 13 were measured at over 90°, perhaps on oxidised faces. Each value is then twice the metal's surface energy, whatever the substrate. With one disputed pair, Cu on TiB₂, the method is no better than predicting no change. The height is unchecked. Those pairs are all on TiB₂, ZrB₂ and HfB₂, so the other borides are unchecked, as are films of Sb, Bi and compounds.", "properties": {"work of adhesion": {"bar": "missed, with an error in a change of 1.21 J/m² where at most 0.45 was allowed, and 55% of signs right where 80% were needed", "least_change_taken_as_resolved": "1.3 J/m²"}}}, "known_limit": "The work to part is the strained film's, while the metal's surface energy is the unstrained one. The contact angle, the cap on the work of adhesion and any interface energy therefore mix the two, and may be biased where the strain changes the film's area by over 5%, as it does in this cell. The size of that bias wasn't calculated.", "work_of_adhesion_J_per_m2": 4.73, "work_to_part_J_per_m2": 4.73, "work_to_part_before_sides_relax_J_per_m2": 5.6, "work_to_part_by_PET_MAD_J_per_m2": 3.86, "given_back_as_sides_relax_J_per_m2": {"film": 0.46, "ceramic": 0.41}, "contact_angle_degrees": 63, "metal_surface_energy_J_per_m2": 3.24, "ceramic_surface_energy_mean_of_both_faces_J_per_m2": 3.06, "first_layer_above_highest_ceramic_atom_angstrom": 1.75, "first_layer_to_nearest_ceramic_atom": {"Ru–B": {"least_angstrom": 2.06, "mean_angstrom": 2.43, "film_atoms": 20, "film_atoms_near_the_least": 10, "near_means_within_angstrom": 0.35}, "Ru–Mo": {"least_angstrom": 2.5, "mean_angstrom": 2.68, "film_atoms": 20, "film_atoms_near_the_least": 20, "near_means_within_angstrom": 0.35}}, "in_the_top_angstrom_of_a_cell_of_the_bare_face": "4 B and 4 Mo", "area_angstrom2": 115.5, "film_principal_strains": [-0.0266, -0.0576], "angle_as_laid_between_film_shortest_in_plane_bond_and_face_shortest_repeat_degrees": 30.8, "k_mesh": [6, 1, 1], "crystals": ["MoB is indexed in I41/amd, with a = 3.111 Å, c = 16.931 Å, as DFT relaxed it. It started from the Crystallography Open Database's entry 9008953, which PET-MAD relaxed first."], "structure_relaxed_by_PET_MAD": {"cell_angstrom": [[4.4, 0.0, 0.0], [0.0, 26.24, 0.0], [0.0, 0.0, 26.633]], "elements": ["B", "B", "B", "B", "B", "B", "Mo", "Mo", "Mo", "Mo", "Mo", "Mo", "Mo", "Mo", "Mo", "Mo", "Mo", "Mo", "B", "B", "B", "B", "B", "B", "B", "B", "B", "B", "B", "B", "Mo", "Mo", "Mo", "Mo", "Mo", "Mo", "Mo", "Mo", "Mo", "Mo", "Mo", "Mo", "B", "B", "B", "B", "B", "B", "B", "B", "B", "B", "B", "B", "Mo", "Mo", "Mo", "Mo", "Mo", "Mo", "Mo", "Mo", "Mo", "Mo", "Mo", "Mo", "B", "B", "B", "B", "B", "B", "B", "B", "B", "B", "B", "B", "Mo", "Mo", "Mo", "Mo", "Mo", "Mo", "Mo", "Mo", "Mo", "Mo", "Mo", "Mo", "B", "B", "B", "B", "B", "B", "Ru", "Ru", "Ru", "Ru", "Ru", "Ru", "Ru", "Ru", "Ru", "Ru", "Ru", "Ru", "Ru", "Ru", "Ru", "Ru", "Ru", "Ru", "Ru", "Ru", "Ru", "Ru", "Ru", "Ru", "Ru", "Ru", "Ru", "Ru", "Ru", "Ru", "Ru", "Ru", "Ru", "Ru", "Ru", "Ru", "Ru", "Ru", "Ru", "Ru", "Ru", "Ru", "Ru", "Ru", "Ru", "Ru", "Ru", "Ru", "Ru", "Ru", "Ru", "Ru", "Ru", "Ru", "Ru", "Ru", "Ru", "Ru", "Ru", "Ru", "Ru", "Ru", "Ru", "Ru", "Ru", "Ru", "Ru", "Ru", "Ru", "Ru", "Ru", "Ru", "Ru", "Ru", "Ru", "Ru", "Ru", "Ru", "Ru", "Ru"], "positions_angstrom": [[3.287, 6.449, 5.5], [3.287, 15.196, 5.5], [3.287, 23.943, 5.5], [0.013, 2.076, 5.5], [0.013, 10.822, 5.5], [0.013, 19.569, 5.5], [2.21, 2.667, 5.799], [2.21, 11.414, 5.799], [2.21, 20.16, 5.799], [1.09, 7.04, 5.798], [1.09, 15.786, 5.798], [1.09, 24.533, 5.798], [3.294, 0.04, 6.126], [3.294, 8.787, 6.126], [3.294, 17.534, 6.126], [0.007, 4.414, 6.125], [0.007, 13.161, 6.125], [0.007, 21.907, 6.125], [2.228, 5.077, 5.868], [2.228, 13.824, 5.868], [2.228, 22.57, 5.868], [1.072, 0.704, 5.869], [1.072, 9.451, 5.869], [1.072, 18.198, 5.869], [1.094, 5.819, 7.602], [1.094, 14.566, 7.602], [1.094, 23.313, 7.602], [2.205, 1.445, 7.602], [2.205, 10.192, 7.602], [2.205, 18.939, 7.602], [0.027, 2.12, 7.812], [0.027, 10.866, 7.812], [0.027, 19.613, 7.812], [3.273, 6.493, 7.812], [3.273, 15.239, 7.812], [3.273, 23.986, 7.812], [1.1, 8.232, 8.207], [1.1, 16.979, 8.207], [1.1, 25.726, 8.207], [2.2, 3.859, 8.207], [2.2, 12.606, 8.207], [2.2, 21.352, 8.207], [0.0, 4.54, 8.384], [0.0, 13.287, 8.384], [0.0, 22.033, 8.384], [3.3, 0.167, 8.384], [3.3, 8.913, 8.384], [3.3, 17.66, 8.384], [3.307, 5.274, 9.76], [3.328, 14.006, 9.75], [3.261, 22.75, 9.746], [-0.046, 0.889, 9.746], [0.049, 9.65, 9.755], [-0.0, 18.374, 9.753], [2.159, 1.584, 9.917], [2.263, 10.337, 9.913], [2.204, 19.052, 9.9], [1.106, 5.966, 9.925], [1.126, 14.695, 9.914], [1.047, 23.437, 9.92], [3.327, 7.702, 10.344], [3.293, 16.421, 10.376], [3.199, 25.178, 10.387], [0.008, 3.327, 10.392], [0.082, 12.065, 10.385], [-0.013, 20.792, 10.351], [2.206, 4.029, 10.542], [2.269, 12.738, 10.526], [2.171, 21.48, 10.514], [1.141, 8.392, 10.524], [1.097, 17.118, 10.523], [1.007, 25.862, 10.534], [1.127, 4.726, 11.944], [1.178, 13.438, 11.879], [1.04, 22.159, 11.934], [2.068, 0.333, 11.892], [2.259, 9.12, 11.934], [2.188, 17.774, 11.968], [-0.106, 1.025, 12.045], [0.113, 9.816, 12.062], [0.012, 18.51, 12.078], [3.306, 5.457, 12.09], [3.354, 14.117, 12.077], [3.196, 22.874, 12.035], [1.12, 7.149, 12.414], [1.031, 15.833, 12.368], [0.87, 24.569, 12.408], [2.27, 2.787, 12.419], [2.384, 11.488, 12.422], [2.248, 20.143, 12.321], [0.101, 3.437, 12.798], [0.208, 12.133, 12.802], [0.043, 20.859, 12.68], [3.309, 7.909, 12.647], [3.209, 16.506, 12.804], [3.036, 25.252, 12.72], [1.625, 26.785, 14.02], [1.61, 24.279, 14.808], [1.5, 21.793, 14.127], [1.46, 19.068, 14.64], [1.498, 16.416, 14.76], [1.383, 13.722, 14.023], [1.315, 11.125, 14.712], [1.404, 8.53, 14.631], [1.455, 5.749, 14.669], [1.449, 3.152, 14.785], [3.826, 25.569, 14.69], [3.747, 22.96, 14.745], [3.655, 20.373, 14.647], [3.682, 17.733, 14.65], [3.65, 15.105, 14.609], [3.537, 12.485, 14.684], [3.541, 9.796, 14.609], [3.635, 7.079, 14.508], [3.661, 4.456, 14.585], [3.737, 28.104, 14.678], [0.763, 28.133, 16.871], [0.802, 25.558, 16.874], [0.806, 22.909, 16.842], [0.772, 20.315, 16.813], [0.744, 17.696, 16.837], [0.749, 15.034, 16.748], [0.721, 12.456, 16.812], [0.697, 9.782, 16.825], [0.727, 7.161, 16.713], [0.728, 4.545, 16.852], [2.95, 26.857, 16.77], [3.022, 24.247, 16.863], [2.959, 21.619, 16.78], [2.955, 19.008, 16.795], [2.96, 16.369, 16.853], [2.922, 13.765, 16.829], [2.905, 11.118, 16.774], [2.92, 8.463, 16.771], [2.934, 5.844, 16.801], [2.958, 3.221, 16.83], [1.469, 26.856, 19.005], [1.469, 24.232, 19.005], [1.469, 21.608, 19.005], [1.469, 18.984, 19.005], [1.469, 16.36, 19.005], [1.469, 13.736, 19.005], [1.469, 11.112, 19.005], [1.469, 8.488, 19.005], [1.469, 5.864, 19.005], [1.469, 3.24, 19.005], [3.67, 25.544, 19.005], [3.67, 22.92, 19.005], [3.67, 20.296, 19.005], [3.67, 17.672, 19.005], [3.67, 15.048, 19.005], [3.67, 12.424, 19.005], [3.67, 9.8, 19.005], [3.67, 7.176, 19.005], [3.67, 4.552, 19.005], [3.67, 28.168, 19.005], [0.736, 28.168, 21.133], [0.736, 25.544, 21.133], [0.736, 22.92, 21.133], [0.736, 20.296, 21.133], [0.736, 17.672, 21.133], [0.736, 15.048, 21.133], [0.736, 12.424, 21.133], [0.736, 9.8, 21.133], [0.736, 7.176, 21.133], [0.736, 4.552, 21.133], [2.936, 26.856, 21.133], [2.936, 24.232, 21.133], [2.936, 21.608, 21.133], [2.936, 18.984, 21.133], [2.936, 16.36, 21.133], [2.936, 13.736, 21.133], [2.936, 11.112, 21.133], [2.936, 8.488, 21.133], [2.936, 5.864, 21.133], [2.936, 3.24, 21.133]]}, "structure_relaxed_by_DFT": {"cell_angstrom": [[4.4, 0.0, 0.0], [0.0, 26.24, 0.0], [0.0, 0.0, 26.633]], "elements": ["B", "B", "B", "B", "B", "B", "Mo", "Mo", "Mo", "Mo", "Mo", "Mo", "Mo", "Mo", "Mo", "Mo", "Mo", "Mo", "B", "B", "B", "B", "B", "B", "B", "B", "B", "B", "B", "B", "Mo", "Mo", "Mo", "Mo", "Mo", "Mo", "Mo", "Mo", "Mo", "Mo", "Mo", "Mo", "B", "B", "B", "B", "B", "B", "B", "B", "B", "B", "B", "B", "Mo", "Mo", "Mo", "Mo", "Mo", "Mo", "Mo", "Mo", "Mo", "Mo", "Mo", "Mo", "B", "B", "B", "B", "B", "B", "B", "B", "B", "B", "B", "B", "Mo", "Mo", "Mo", "Mo", "Mo", "Mo", "Mo", "Mo", "Mo", "Mo", "Mo", "Mo", "B", "B", "B", "B", "B", "B", "Ru", "Ru", "Ru", "Ru", "Ru", "Ru", "Ru", "Ru", "Ru", "Ru", "Ru", "Ru", "Ru", "Ru", "Ru", "Ru", "Ru", "Ru", "Ru", "Ru", "Ru", "Ru", "Ru", "Ru", "Ru", "Ru", "Ru", "Ru", "Ru", "Ru", "Ru", "Ru", "Ru", "Ru", "Ru", "Ru", "Ru", "Ru", "Ru", "Ru", "Ru", "Ru", "Ru", "Ru", "Ru", "Ru", "Ru", "Ru", "Ru", "Ru", "Ru", "Ru", "Ru", "Ru", "Ru", "Ru", "Ru", "Ru", "Ru", "Ru", "Ru", "Ru", "Ru", "Ru", "Ru", "Ru", "Ru", "Ru", "Ru", "Ru", "Ru", "Ru", "Ru", "Ru", "Ru", "Ru", "Ru", "Ru", "Ru", "Ru"], "positions_angstrom": [[3.287, 6.449, 5.5], [3.287, 15.196, 5.5], [3.287, 23.943, 5.5], [0.013, 2.076, 5.5], [0.013, 10.822, 5.5], [0.013, 19.569, 5.5], [2.21, 2.667, 5.799], [2.21, 11.414, 5.799], [2.21, 20.16, 5.799], [1.09, 7.04, 5.798], [1.09, 15.786, 5.798], [1.09, 24.533, 5.798], [3.294, 0.04, 6.126], [3.294, 8.787, 6.126], [3.294, 17.534, 6.126], [0.007, 4.414, 6.125], [0.007, 13.161, 6.125], [0.007, 21.907, 6.125], [2.228, 5.077, 5.868], [2.228, 13.824, 5.868], [2.228, 22.57, 5.868], [1.072, 0.704, 5.869], [1.072, 9.451, 5.869], [1.072, 18.198, 5.869], [1.094, 5.819, 7.602], [1.094, 14.566, 7.602], [1.094, 23.313, 7.602], [2.205, 1.445, 7.602], [2.205, 10.192, 7.602], [2.205, 18.939, 7.602], [0.027, 2.12, 7.812], [0.027, 10.866, 7.812], [0.027, 19.613, 7.812], [3.273, 6.493, 7.812], [3.273, 15.239, 7.812], [3.273, 23.986, 7.812], [1.1, 8.232, 8.207], [1.1, 16.979, 8.207], [1.1, 25.726, 8.207], [2.2, 3.859, 8.207], [2.2, 12.606, 8.207], [2.2, 21.352, 8.207], [0.0, 4.54, 8.384], [0.0, 13.287, 8.384], [0.0, 22.033, 8.384], [3.3, 0.167, 8.384], [3.3, 8.913, 8.384], [3.3, 17.66, 8.384], [3.309, 5.271, 9.746], [3.326, 14.017, 9.74], [3.261, 22.756, 9.744], [-0.043, 0.903, 9.74], [0.042, 9.64, 9.74], [-0.009, 18.382, 9.752], [2.158, 1.592, 9.89], [2.253, 10.331, 9.894], [2.192, 19.064, 9.888], [1.112, 5.963, 9.904], [1.124, 14.705, 9.888], [1.049, 23.446, 9.9], [3.327, 7.692, 10.346], [3.284, 16.427, 10.381], [3.206, 25.191, 10.366], [0.011, 3.321, 10.389], [0.073, 12.072, 10.368], [-0.024, 20.798, 10.34], [2.208, 4.027, 10.528], [2.252, 12.753, 10.51], [2.157, 21.491, 10.502], [1.142, 8.38, 10.514], [1.091, 17.133, 10.516], [1.024, 25.88, 10.518], [1.136, 4.726, 11.951], [1.163, 13.462, 11.888], [1.037, 22.186, 11.96], [2.088, 0.341, 11.893], [2.247, 9.115, 11.937], [2.171, 17.796, 11.962], [-0.086, 1.024, 12.036], [0.097, 9.808, 12.013], [-0.012, 18.53, 12.078], [3.326, 5.461, 12.052], [3.336, 14.135, 12.043], [3.19, 22.883, 12.02], [1.12, 7.139, 12.407], [1.003, 15.865, 12.364], [0.865, 24.594, 12.376], [2.278, 2.788, 12.403], [2.38, 11.501, 12.389], [2.214, 20.186, 12.33], [0.105, 3.428, 12.796], [0.212, 12.135, 12.766], [0.016, 20.945, 12.689], [3.313, 7.952, 12.702], [3.169, 16.503, 12.811], [3.032, 25.238, 12.722], [1.671, 26.785, 14.029], [1.669, 24.263, 14.734], [1.611, 21.734, 14.25], [1.548, 18.984, 14.618], [1.577, 16.358, 14.744], [1.442, 13.7, 14.038], [1.385, 11.106, 14.688], [1.46, 8.531, 14.579], [1.51, 5.751, 14.63], [1.484, 3.157, 14.758], [3.87, 25.538, 14.65], [3.822, 22.917, 14.691], [3.741, 20.271, 14.59], [3.761, 17.667, 14.619], [3.719, 15.069, 14.598], [3.601, 12.425, 14.641], [3.606, 9.768, 14.566], [3.692, 7.064, 14.521], [3.698, 4.442, 14.56], [3.759, 28.118, 14.639], [0.813, 28.102, 16.831], [0.867, 25.524, 16.834], [0.866, 22.887, 16.811], [0.835, 20.272, 16.782], [0.814, 17.651, 16.812], [0.806, 14.997, 16.757], [0.772, 12.416, 16.801], [0.751, 9.758, 16.794], [0.784, 7.139, 16.728], [0.782, 4.524, 16.821], [3.02, 26.828, 16.769], [3.074, 24.204, 16.822], [3.028, 21.584, 16.728], [3.017, 18.964, 16.789], [3.019, 16.324, 16.842], [2.985, 13.727, 16.794], [2.965, 11.089, 16.77], [2.978, 8.439, 16.741], [2.986, 5.824, 16.78], [3.006, 3.194, 16.805], [1.526, 26.827, 18.955], [1.526, 24.203, 18.955], [1.526, 21.579, 18.955], [1.526, 18.955, 18.955], [1.526, 16.331, 18.955], [1.526, 13.707, 18.955], [1.526, 11.083, 18.955], [1.526, 8.459, 18.955], [1.526, 5.835, 18.955], [1.526, 3.211, 18.955], [3.726, 25.515, 18.955], [3.726, 22.891, 18.955], [3.726, 20.267, 18.955], [3.726, 17.643, 18.955], [3.726, 15.019, 18.955], [3.726, 12.395, 18.955], [3.726, 9.771, 18.955], [3.726, 7.147, 18.955], [3.726, 4.523, 18.955], [3.726, 28.139, 18.955], [0.793, 28.139, 21.083], [0.793, 25.515, 21.083], [0.793, 22.891, 21.083], [0.793, 20.267, 21.083], [0.793, 17.643, 21.083], [0.793, 15.019, 21.083], [0.793, 12.395, 21.083], [0.793, 9.771, 21.083], [0.793, 7.147, 21.083], [0.793, 4.523, 21.083], [2.993, 26.827, 21.083], [2.993, 24.203, 21.083], [2.993, 21.579, 21.083], [2.993, 18.955, 21.083], [2.993, 16.331, 21.083], [2.993, 13.707, 21.083], [2.993, 11.083, 21.083], [2.993, 8.459, 21.083], [2.993, 5.835, 21.083], [2.993, 3.211, 21.083]]}, "notes_on_the_results": {"warnings": ["The ceramic's top, from which the height is taken, is at its highest B, and 0.20 Å above the bare face's. Of the atoms in its outer 1 Å, 4 of 12 B have risen by 0.11 to 0.20 Å and 6 of 12 B have sunk by 0.29 to 0.35 Å. The rest have kept their heights within 0.1 Å."]}, "run_times": ["search of a film's placings with PET-MAD (176 atoms): 123 s on 16 vCPUs (Intel Xeon).", "r²SCAN+rVV10 relaxation of a slab, 5 runs (80 to 176 atoms): 58 to 927 s each on 16 vCPUs (AMD EPYC)."]}